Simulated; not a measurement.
{"formula": "K4PbNp3O12", "space_group": "Im-3m", "property": "magnetic ground state among collinear orders", "method": {"name": "r²SCAN+U (U = 1 eV on Np)", "program": "dft", "known_error": "Our tests don't give its error for the magnetic order of a compound of Np or Pu, and it can choose the wrong order, or give one to a crystal that really has none."}, "notes": ["The moments are spins alone, and a site's is that within a sphere whose radius is about 0.4 of its atom's shortest bond.", "A label such as O2 counts that element's sites, in the structure's order.", "The values with spin–orbit coupling rest on a further run, with no atom moved and the spins started along c. All the others leave it out. A small change in an actinide's spin doesn't show that the coupling matters little.", "The moments on neptunium are the spins alone, without the orbital moment, which opposes the spin and is usually as large or larger. The real moments on neptunium, and their order, may be quite different, or they may vanish.", "With spin–orbit coupling a gap in r²SCAN+U is usually too narrow, so it needn't be nearer the real one than the gap without."], "caution": "Some of these results are doubtful; see the notes after them.", "structure": {"cell": {"a": 8.655}, "sites": [["K", "8c", 0.25, 0.25, 0.25], ["Pb", "2a", 0, 0, 0], ["Np", "6b", 0, 0.5, 0.5], ["O", "12d", 0.25, 0, 0.5], ["O", "12e", 0.2795, 0, 0]], "relaxed_in": "r²SCAN+U (U = 1 eV on Np)", "starting_structure": "a calculated one from the Alexandria database"}, "values": {"magnetic_order": "antiferromagnetic", "kind_of_order_is_decided_in_this_method": true, "net_moment_μB_per_formula_unit": 0.0, "site_moments_μB": {"Np": [0.97, -0.97], "O2": [0.05, -0.05]}, "with_spin_orbit": {"sizes_of_spin_moments_μB": {"Np": 0.9}}, "without_it_on_the_same_k_points": {"sizes_of_spin_moments_μB": {"Np": 0.97}}, "list_of_orders": [{"order": "the ground state's order (spins opposed in all of the Np–Np pairs at 4.33 Å)", "energy_meV_per_magnetic_atom": -16.0}, {"order": "spins opposed in 2/3 of the Np–Np pairs at 4.33 Å", "energy_meV_per_magnetic_atom": -11.1}, {"order": "spins opposed in 1/3 of the Np–Np pairs at 4.33 Å", "energy_meV_per_magnetic_atom": -5.9}, {"order": "parallel spins", "energy_meV_per_magnetic_atom": 0}]}, "ground_state": {"method": "r²SCAN+U", "program": "dft", "energy_above_hull_meV_per_atom": 1}, "notes_on_the_results": {"notes": ["By their coarse meshes of k-points, the list's energies can be several meV off.", "Spins are opposed in all of the Np–Np pairs at 4.33 Å and in none at 6.12 Å. The spins form alternating (111) layers, 2.5 Å apart. The pairs that O bridges at over 140° are Np–O–Np at 4.33 Å (180°), all opposed.", "This is the lowest state found from five collinear starts. The list's distances and energies, per Np, are from rougher runs with fewer k-points, on the structure relaxed from parallel spins. With the full k-points, and relaxed only where that promised a gain, this state lies 16.0 meV per Np below parallel spins. Relaxing this order promised next to no gain, so its structure is the one to which the parallel start relaxed. The list leaves out the state without moments, which lies at +901.", "The electrons with a U may settle in several states, and this is the lowest that a search found in this cell.", "The ground state's band edges weren't searched for again with spin–orbit coupling, so its gap with that may be too wide."]}}